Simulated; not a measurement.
{"property": "hyperfine couplings of a paramagnetic defect, as ESR and ENDOR would see them", "host": "silicon", "formula": "Si", "defect": "an interstitial Re", "symbol": "Re_i", "charge": -1, "spin_S": "1", "method": "Every coupling is calculated by DFT, and not measured, in the plane-wave PAW program VASP 6.6.1 (a patched build), with the tensors as in Szász, Hornos, Marsman and Gali (Phys. Rev. B 88, 075202). Each is under its method's name: the screened hybrid HSE06; DD-PBE0, an unscreened hybrid with a share of 1/ε∞ = 0.089 of exact exchange (with ε∞ from HSE06 in our DFT code); the meta-GGA r²SCAN; or the GGA PBEsol. With less exact exchange a trapped carrier tends to spread further. The cell has 216 sites, on r²SCAN's lattice from our DFT code, with the Γ point alone, a cutoff of 400 eV and the PAW files Re_pv and Si_GW. The starting structure and the spin came from an earlier search over sites, shapes and spins, in r²SCAN and HSE06 in our DFT code. HSE06 relaxed it at that spin, aiming at forces under 0.05 eV/Å. Each method was then made self-consistent at that one structure and spin, from HSE06's orbitals. To show the one k-point's error, which is probably smaller in the hybrids, PBEsol was also run on a 2×2×2 Monkhorst–Pack mesh. The contact term includes VASP's perturbative term for the core's polarisation at Re, which VASP finds with a GGA's potential in every method. It leaves out the frozen core's polarisation at Si. No quadrupole coupling is given for Re, as the field gradient there depends too much on the PAW file or on spin–orbit coupling. No zero-field splitting is given, since this method can't give one for spins on heavier atoms or on separate anions. The calculation is scalar-relativistic, with no spin–orbit coupling, and so has no g shift and no orbital term. It has no vibrations either. Nuclear spins, moments and abundances are from EasySpin's table, after Stone (IAEA INDC(NDS)-0658 and 0650).", "lab_check": "For transition-metal guests' own nuclei, the method missed its check against 28 measured couplings: HSE06's median error in a coupling's size was 39%, with 8 within 30%. DD-PBE0's was 39%, r²SCAN's 51% and PBEsol's 48%. Even the 16 d³ and d⁵ ions of V to Fe, which have little orbital moment, were all too small in size in HSE06, by 30 to 57%. The 5 d⁷ and d⁸ ions of Co, Ni and Cu, whose orbital term is left out, were all too large, by 15 to 216%. For nuclei other than transition-metal guests' own, the method passed its check against 73 measured couplings of 45 centres: HSE06's median error in a coupling's size was 7%, with 65 within 30%. DD-PBE0's was 7%, r²SCAN's 10% and PBEsol's 19%. HSE06's median error in 16 measured quadrupole couplings' sizes was 8%, and 58 of 71 centres had the point group of their source's model. Signs weren't checked, and many of the measured values were read from abstracts or from others' tables. Another 8 measured centres have no finished calculation.", "known_error": "In tests in HSE06 on a few centres, the largest coupling of the atom with the most spin changed by up to 7% in a cell twice as large (5 centres, in SiC, AlN, Si₃N₄ and HfO₂), by up to 3% with a higher cutoff and finer grids (9 centres), and by under 1% when relaxed further (10). In the first two of those tests, weaker couplings changed by up to 11% and 6%. All of those were at the Γ point. For five more centres in smaller cells of InGaZnO₄, In₂O₃ and ZnO, three of them at a mean-value point, the higher cutoff and finer grids changed none by over 4%. In narrower gaps the spin reaches further, and the errors are larger: for Se⁺ in Si, in PBEsol, 512 sites on a mesh changed the nearest Si's coupling by about 20%, and a weaker one by over a factor of two. Each PAW file was tested on a few small radicals or free ions, against all-electron X2C in PySCF in the same functional, with the coupling's operator by our own code. Each isotope below has VASP's error in a for the worst test with s-like spin, and for the worst with pure p or d spin, whose a comes from polarisation alone, where there was such a test. Those errors are percentages of the all-electron HSE06 value, and a positive one lies on the side away from zero. With p or d spin, much of r²SCAN's and PBEsol's difference from HSE06 in a is this error in the core's treatment, so b and the atoms' spins compare the functionals more fairly. The field gradients weren't tested in that way. Quadrupole couplings of B, Zn, Ga, Ge and In may be somewhat off. Searching 47 defects again, with three times the random moves, found a state that was over 0.1 eV lower at 5 of their 154 stable charges (3%), all in oxides.", "definitions": "Couplings are for H = S·A·I, with the state's whole spin S, and include the sign of the isotope's magnetic moment. The isotropic part a is the contact term. The axial part b is half of the dipolar principal value of largest size, so an axial tensor has a + 2b along its axis and a − b across it. At g = 2, 28.0 MHz splits a line by 1 mT. Vzz is the electric field gradient's principal value of largest size, and η is |Vxx − Vyy|/|Vzz|. In the methods other than HSE06, b and Vzz are from the principal values whose axes lie nearest to HSE06's. An atom's spin is the net spin, in electrons, of all the space that is nearer to it than to any other atom, so a vacancy's is shared among its neighbours. The parts by angular momentum are those within its PAW sphere, which misses much of a diffuse orbital and can take in some of a neighbour's. Places are in Å from the defect's middle. They and the axes are in the Cartesian frame of the primitive cell below. A small v is a vacancy.", "notes": ["Spin lies in the d shell of Re. Except in high-spin d⁵ and octahedral d³, the missing orbital term can change its couplings by up to a factor of three, or even their sign.", "No a is given for Re. ", "Re's b may be too large, through its PAW file."], "structure_in_HSE06": {"in_words": "One Re lies between the sites, with 10 Si at 2.46 to 2.71 Å.", "atoms_as_element_x_y_z_spin": ["Re 0.00 0.00 0.00 0.60", "Si 1.41 -1.42 1.42 0.16", "Si -1.42 -1.42 -1.41 0.16", "Si 1.42 1.42 -1.42 0.16", "Si -1.42 1.42 1.42 0.16", "Si 2.70 0.00 0.00 0.01", "Si 0.00 0.00 -2.70 0.01", "Si 0.00 2.70 0.00 0.01", "Si 0.00 -2.71 0.00 0.01", "Si 0.00 0.00 2.71 0.01", "Si -2.71 0.00 0.00 0.01"]}, "spin_on_all_atoms_by_element": {"HSE06": {"Re": 0.6, "Si": 1.4}, "DD-PBE0": {"Re": 0.45, "Si": 1.55}, "r²SCAN": {"Re": 0.5, "Si": 1.5}, "PBEsol": {"Re": 0.3, "Si": 1.7}, "PBEsol on the mesh": {"Re": 0.42, "Si": 1.58}}, "isotopes": {"¹⁸⁷Re": {"I": "5/2", "γ/2π_MHz/T": 9.817, "Q_barn": 2.07, "natural_abundance_percent": 62.6, "tests_on_radicals": {"with pure d spin": {"all_electron_a_in_HSE06_MHz": -1908, "VASP's_error_percent": {"HSE06": -3, "r²SCAN": 2, "PBEsol": 18}}}}, "²⁹Si": {"I": "1/2", "γ/2π_MHz/T": -8.465, "natural_abundance_percent": 4.6832, "tests_on_radicals": {"with s-like spin": {"all_electron_a_in_HSE06_MHz": -416, "VASP's_error_percent": {"HSE06": 1, "r²SCAN": -5, "PBEsol": 2}}, "with pure p spin": {"all_electron_a_in_HSE06_MHz": -145, "VASP's_error_percent": {"HSE06": 3, "r²SCAN": -15, "PBEsol": 8}}, "VASP's_error_in_b_in_HSE06_percent": -1}}}, "about_the_shells": "No symmetry was imposed on the runs. The approximate point group has those of the crystal's operations that keep the nearby atoms within 0.07 Å (0.2 Å in a flexible network, if its bonds match), and the main spins and their couplings within 15%, in HSE06 or on a mesh if one was run. Spins and tensors are averaged over it, since the supercell and its k-point often have less symmetry than the defect. Where they split like nuclei by more than that, the group found is too low. A shell is the nuclei of one element that lie about as far from the defect's middle and whose principal values match within about 5% of the largest, by symmetry or by chance. Its values are their mean, and its place, neighbours and axis are those of one of them. Only the defect's own atoms, those with the most spin and the most strongly coupled are given, and none that lies nearly as close to the defect's image in the next cell. The values are for one frozen structure, whose spin can be gathered on fewer atoms than ESR finds. A real centre that hops or tunnels between like distortions shows their average, and one on another of the host's sites may differ.", "approximate_point_group": "Td", "shells": [{"nucleus": "¹⁸⁷Re", "count": 1, "role": "the defect's own and the one with the most spin in HSE06", "place_Å": "0.00 0.00 0.00", "neighbours": "10 Si at 2.46 to 2.71 Å", "spin_on_each_atom": {"HSE06": 0.596, "DD-PBE0": 0.445, "r²SCAN": 0.498, "PBEsol": 0.297, "PBEsol on the mesh": 0.421}, "spin_in_its_sphere_in_HSE06": {"s": 0.008, "p": 0.005, "d": 0.57}, "axial_b_MHz": {"HSE06": 0.0, "DD-PBE0": 0.0, "r²SCAN": 0.0, "PBEsol": 0.0, "PBEsol on the mesh": 0.0}}, {"nucleus": "²⁹Si", "count": 6, "caution": "Some of these results are doubtful; see the notes after them.", "place_Å": "0.00 -2.71 0.00", "from_the_nearest_atom_with_the_most_spin_Å": 2.71, "neighbours": "4 Si at 2.35 to 2.38 Å and 1 Re at 2.71 Å", "spin_on_each_atom": {"HSE06": 0.009, "DD-PBE0": 0.016, "r²SCAN": 0.008, "PBEsol": 0.02, "PBEsol on the mesh": 0.021}, "spin_in_its_sphere_in_HSE06": {"s": -0.003, "p": -0.012, "d": 0.008}, "isotropic_a_MHz": {"HSE06": 13.0, "DD-PBE0": 8.3, "r²SCAN": 12.2, "PBEsol": 3.03, "PBEsol on the mesh": 6.0}, "axial_b_MHz": {"HSE06": -0.58, "DD-PBE0": -0.33, "r²SCAN": -0.52, "PBEsol": -0.12, "PBEsol on the mesh": -0.1}, "principal_values_in_HSE06_MHz": [14.0, 13.1, 11.8], "axis_of_b_in_HSE06": "0.71 0.00 -0.71", "notes_on_the_results": {"caution": ["Between the one k-point and the mesh, PBEsol differs by over a third in this shell's largest hyperfine coupling, so every method is rough there."]}}, {"nucleus": "²⁹Si", "count": 4, "place_Å": "1.41 -1.42 1.42", "from_the_nearest_atom_with_the_most_spin_Å": 2.46, "neighbours": "4 Si at 2.31 to 2.39 Å and 1 Re at 2.46 Å", "spin_on_each_atom": {"HSE06": 0.159, "DD-PBE0": 0.147, "r²SCAN": 0.159, "PBEsol": 0.126, "PBEsol on the mesh": 0.131}, "spin_in_its_sphere_in_HSE06": {"s": 0.003, "p": 0.054, "d": 0.001}, "isotropic_a_MHz": {"HSE06": -8.34, "DD-PBE0": -5.81, "r²SCAN": -14.4, "PBEsol": -5.55, "PBEsol on the mesh": -6.06}, "axial_b_MHz": {"HSE06": 4.65, "DD-PBE0": 4.26, "r²SCAN": 4.71, "PBEsol": 3.57, "PBEsol on the mesh": 3.8}, "principal_values_in_HSE06_MHz": [-13.0, -13.0, 0.96], "axis_of_b_in_HSE06": "0.58 -0.58 0.58"}, {"nucleus": "²⁹Si", "count": 12, "place_Å": "-4.06 -1.35 1.36", "from_the_nearest_atom_with_the_most_spin_Å": 4.49, "neighbours": "4 Si at 2.35 to 2.36 Å", "spin_on_each_atom": {"HSE06": 0.011, "DD-PBE0": 0.012, "r²SCAN": 0.012, "PBEsol": 0.013, "PBEsol on the mesh": 0.013}, "spin_in_its_sphere_in_HSE06": {"s": 0.003, "p": 0.001, "d": 0.001}, "isotropic_a_MHz": {"HSE06": -12.1, "DD-PBE0": -11.4, "r²SCAN": -12.1, "PBEsol": -9.88, "PBEsol on the mesh": -11.5}, "axial_b_MHz": {"HSE06": -0.22, "DD-PBE0": -0.19, "r²SCAN": -0.23, "PBEsol": -0.13, "PBEsol on the mesh": -0.21}, "principal_values_in_HSE06_MHz": [-12.5, -11.9, -11.9], "axis_of_b_in_HSE06": "-0.55 -0.59 0.59"}, {"nucleus": "²⁹Si", "count": 12, "place_Å": "1.36 -4.09 4.09", "from_the_nearest_atom_with_the_most_spin_Å": 5.94, "neighbours": "4 Si at 2.35 to 2.36 Å", "spin_on_each_atom": {"HSE06": 0.012, "DD-PBE0": 0.013, "r²SCAN": 0.013, "PBEsol": 0.014, "PBEsol on the mesh": 0.012}, "spin_in_its_sphere_in_HSE06": {"s": 0.002, "p": 0.002, "d": 0.001}, "isotropic_a_MHz": {"HSE06": -7.89, "DD-PBE0": -7.71, "r²SCAN": -8.23, "PBEsol": -7.17, "PBEsol on the mesh": -6.74}, "axial_b_MHz": {"HSE06": -0.38, "DD-PBE0": -0.38, "r²SCAN": -0.43, "PBEsol": -0.35, "PBEsol on the mesh": -0.28}, "principal_values_in_HSE06_MHz": [-8.65, -7.68, -7.34], "axis_of_b_in_HSE06": "0.86 0.36 -0.36"}, {"nucleus": "²⁹Si", "count": 4, "place_Å": "-2.75 -2.75 -2.75", "from_the_nearest_atom_with_the_most_spin_Å": 4.76, "neighbours": "4 Si at 2.31 to 2.35 Å", "spin_on_each_atom": {"HSE06": 0.013, "DD-PBE0": 0.015, "r²SCAN": 0.011, "PBEsol": 0.017, "PBEsol on the mesh": 0.016}, "spin_in_its_sphere_in_HSE06": {"s": -0.002, "p": -0.006, "d": 0.004}, "isotropic_a_MHz": {"HSE06": 7.44, "DD-PBE0": 5.65, "r²SCAN": 6.77, "PBEsol": 3.87, "PBEsol on the mesh": 2.9}, "axial_b_MHz": {"HSE06": 0.38, "DD-PBE0": 0.27, "r²SCAN": 0.45, "PBEsol": 0.14, "PBEsol on the mesh": 0.17}, "principal_values_in_HSE06_MHz": [8.2, 7.05, 7.05], "axis_of_b_in_HSE06": "0.58 0.58 0.58"}, {"nucleus": "²⁹Si", "count": 24, "place_Å": "5.44 -2.72 0.00", "from_the_nearest_atom_with_the_most_spin_Å": 6.08, "neighbours": "4 Si at 2.36 Å", "spin_on_each_atom": {"HSE06": 0.005, "DD-PBE0": 0.006, "r²SCAN": 0.006, "PBEsol": 0.007, "PBEsol on the mesh": 0.006}, "spin_in_its_sphere_in_HSE06": {"s": 0.001, "p": 0.001}, "isotropic_a_MHz": {"HSE06": -4.26, "DD-PBE0": -5.34, "r²SCAN": -4.88, "PBEsol": -6.99, "PBEsol on the mesh": -5.48}, "axial_b_MHz": {"HSE06": -0.28, "DD-PBE0": -0.31, "r²SCAN": -0.33, "PBEsol": -0.32, "PBEsol on the mesh": -0.26}, "principal_values_in_HSE06_MHz": [-4.82, -4.0, -3.95], "axis_of_b_in_HSE06": "0.77 -0.62 0.16"}, {"nucleus": "²⁹Si", "count": 12, "place_Å": "2.72 5.45 -5.45", "from_the_nearest_atom_with_the_most_spin_Å": 8.17, "neighbours": "4 Si at 2.35 to 2.36 Å", "spin_on_each_atom": {"HSE06": 0.006, "DD-PBE0": 0.007, "r²SCAN": 0.007, "PBEsol": 0.008, "PBEsol on the mesh": 0.008}, "spin_in_its_sphere_in_HSE06": {"s": 0.001, "p": 0.001}, "isotropic_a_MHz": {"HSE06": -3.5, "DD-PBE0": -3.76, "r²SCAN": -3.63, "PBEsol": -4.41, "PBEsol on the mesh": -4.15}, "axial_b_MHz": {"HSE06": -0.22, "DD-PBE0": -0.23, "r²SCAN": -0.25, "PBEsol": -0.22, "PBEsol on the mesh": -0.2}, "principal_values_in_HSE06_MHz": [-3.93, -3.31, -3.24], "axis_of_b_in_HSE06": "0.83 0.39 -0.39"}], "agreement_between_methods": {"about": "Each is against HSE06. The overlap is 1 − Σ|s − s′|/Σ(|s| + |s′|) over all atoms, and is 1 where their spins are the same. The counts and the mean are over the shells above that have a principal value of 5 MHz or more in HSE06, and the mean is of the changes' sizes, in the principal value whose axis lies nearest to that of HSE06's largest.", "DD-PBE0": {"overlap_of_the_atoms'_spins": 0.9, "shells_with_the_same_sign_of_a": "5 of 5", "same_strongest_shell": false, "mean_change_in_the_largest_principal_value_percent": 18}, "r²SCAN": {"overlap_of_the_atoms'_spins": 0.94, "shells_with_the_same_sign_of_a": "5 of 5", "same_strongest_shell": false, "mean_change_in_the_largest_principal_value_percent": 12}, "PBEsol": {"overlap_of_the_atoms'_spins": 0.79, "shells_with_the_same_sign_of_a": "5 of 5", "same_strongest_shell": false, "mean_change_in_the_largest_principal_value_percent": 36}}, "host_crystal": {"space_group": "Fd-3m", "primitive_cell_Å": ["0.0000 2.7221 -2.7221", "-2.7221 -2.7221 0.0000", "0.0000 2.7221 2.7221"], "supercell_matrix": [[-3, -6, -3], [-3, 0, 3], [-3, 0, -3]], "nearest_image_Å": 16.3}, "run_times": ["a rough start in PBEsol or PBEsol+U, an HSE06 relaxation, and the couplings in HSE06 and then in the three other methods, and in PBEsol on a mesh, in VASP (217 atoms): 12,011 s on 32 vCPUs (Intel Xeon)."]}